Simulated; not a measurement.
{"formula": "YAlO3", "space_group": "Pnma", "property": "band gap", "method": {"name": "HSE06, without phonons or spin–orbit coupling, but for the values that name the coupling", "program": "dft"}, "notes": ["Coordinates of k are in the reciprocal axes of the conventional cell."], "values": {"band_gap_eV": 7.36, "gap_type": "direct", "valence_top_at": "Γ", "conduction_bottom_at": "Γ", "least_direct_gap_eV": 7.36, "band_gap_with_spin_orbit_eV": 7.34}, "structure": {"cell": {"a": 5.326, "b": 7.378, "c": 5.18}, "sites": [["Y", "4c", 0.0528, 0.25, 0.4879], ["Al", "4a", 0, 0, 0], ["O", "4c", 0.4783, 0.25, 0.584], ["O", "8d", 0.2066, 0.5443, 0.7063]], "relaxed_in": "r²SCAN", "starting_structure": "a calculated one from the Materials Project"}, "ground_state": {"method": "r²SCAN", "program": "dft", "energy_above_hull_meV_per_atom": 0, "band_gap_eV": 6.26, "magnetic_order": "none"}, "notes_on_the_results": {"notes": ["The conduction bands are as low at a point near k = (0, 0, 0.13), to within 0.01 eV.", "The gap with spin–orbit coupling is HSE06's, less the 0.02 eV that the coupling takes from the gap in r²SCAN on this structure."], "on_the_method": {"known_error": "In our tests on 19 crystals other than halides to which it gave over 6 eV, HSE06 missed the measured gap, mostly an edge of absorption, by 0.65 eV on average, and was usually too narrow."}}, "run_times": {"this_property": ["HSE06 single point with band energies (20 atoms, 24 k-points, bands at 4 k-points): 1.8 min on 16 vCPUs (Intel Xeon).", "r²SCAN+SOC single point with band energies (20 atoms, 54 k-points, with a search for the band edges): 2.9 min on 16 vCPUs (Intel Xeon).", "Together these used 76 vCPU-minutes.", "Of these, the runs added for a study of the band edges with spin–orbit coupling used 47 vCPU-minutes."]}}